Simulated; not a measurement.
{"series": "Core levels of the products of the adsorption of the compounds MMe3 on bare InP(110)", "what_changes": "the central atom M", "about": "These values are gathered from the members' own records, and the series may have further members that aren't given here. A pair of members is compared in the methods that have both. The methods disagree on it if two put it in opposite orders, each by more than any stated margin, and it's otherwise too close to tell if one is within that margin. Signs are counted likewise. A percentage is null where the mean size is within the margin. Agreement between methods doesn't show that they're right.", "quantities": [{"quantity": "shift of the named atom's line from the free molecule's, in eV", "methods_and_checks": ["Plane-wave PAW DFT in VASP 6.6.1, as the difference of total energies with and without a core hole, corrected on a surface for the hole's periodic images. Each functional takes the same structure, which r²SCAN+rVV10 in our DFT code relaxed, mostly from a learned potential's proposal. Each element's binding energies are tied to one measured line, so the functionals' agreement on their size shows little, and it's their changes between members that test them. The runs have a frozen core, and on our test molecules r²SCAN's 2p shifts of Al, Si, P and S were on average 6 to 7% larger than all-electron PySCF's, by up to 0.6 eV, and some metals' were off by as large a share or more. A small shift whose initial- and final-state parts nearly cancel can be off by a larger one. A member with unlike atoms of an element gives the sort that its note names. Unless the quantity names an element, that atom can be of another element from one member to the next, as the one that binds comes first. Outside metals each face has its own zero, its vacuum level, so a change of binding energy between faces includes that of their potentials, and spectra wouldn't show it as it stands. Members can differ in their site and coverage, and their own records have the known errors."], "members": [{"member": "GaMe3", "note": "2p3/2 of Ga in C2H6Ga, bonded to 2 C, and to P of the surface; counted from free GaMe3's Ga bonded to 3 C; its sort is unchecked against measurements", "r²SCAN": -0.73, "HSE06": -0.72, "PBEsol": -0.86}, {"member": "InMe3", "note": "3d5/2 of In in C2H6In, bonded to 2 C, and to P and In of the surface; counted from free InMe3's In bonded to 3 C; its sort is unchecked against measurements", "r²SCAN": -2.02, "HSE06": -2.07, "PBEsol": -2.02}], "agreement": {"margin": 0.1, "all methods": {"on_each_member's_sign": {"agree": 2, "disagree": 0}, "on_each_pair's_order": {"agree": 1, "disagree": 0}}, "HSE06 against r²SCAN": {"on_each_member's_sign": {"agree": 2, "disagree": 0}, "on_each_pair's_order": {"agree": 1, "disagree": 0}, "mean_difference": -0.02, "mean_absolute_difference_as_percent_of_the_mean_size": 2.2, "mean_absolute_difference_in_changes_between_members_as_percent_of_their_mean_size": 4.7}, "PBEsol against r²SCAN": {"on_each_member's_sign": {"agree": 2, "disagree": 0}, "on_each_pair's_order": {"agree": 1, "disagree": 0}, "mean_difference": -0.065, "mean_absolute_difference_as_percent_of_the_mean_size": 4.7, "mean_absolute_difference_in_changes_between_members_as_percent_of_their_mean_size": 10.1}}}, {"quantity": "C 1s binding energy from the clean face's vacuum level, in eV", "methods_and_checks": ["Plane-wave PAW DFT in VASP 6.6.1, as the difference of total energies with and without a core hole, corrected on a surface for the hole's periodic images. Each functional takes the same structure, which r²SCAN+rVV10 in our DFT code relaxed, mostly from a learned potential's proposal. Each element's binding energies are tied to one measured line, so the functionals' agreement on their size shows little, and it's their changes between members that test them. The runs have a frozen core, and on our test molecules r²SCAN's 2p shifts of Al, Si, P and S were on average 6 to 7% larger than all-electron PySCF's, by up to 0.6 eV, and some metals' were off by as large a share or more. A small shift whose initial- and final-state parts nearly cancel can be off by a larger one. A member with unlike atoms of an element gives the sort that its note names. Unless the quantity names an element, that atom can be of another element from one member to the next, as the one that binds comes first. Outside metals each face has its own zero, its vacuum level, so a change of binding energy between faces includes that of their potentials, and spectra wouldn't show it as it stands. Members can differ in their site and coverage, and their own records have the known errors."], "members": [{"member": "GaMe3", "note": "1s of C in CH3, bonded to 3 H, and to In of the surface; its sort is unchecked against measurements", "r²SCAN": 287.89, "HSE06": 287.88, "PBEsol": 288.0}, {"member": "InMe3", "note": "1s of C in CH3, bonded to 3 H, and to P of the surface; its sort is unchecked against measurements", "r²SCAN": 289.6, "HSE06": 289.56, "PBEsol": 289.53}], "agreement": {"margin": 0.1, "all methods": {"on_each_member's_sign": {"agree": 2, "disagree": 0}, "on_each_pair's_order": {"agree": 1, "disagree": 0}}, "HSE06 against r²SCAN": {"on_each_member's_sign": {"agree": 2, "disagree": 0}, "on_each_pair's_order": {"agree": 1, "disagree": 0}, "mean_difference": -0.025, "mean_absolute_difference_as_percent_of_the_mean_size": 0.0, "mean_absolute_difference_in_changes_between_members_as_percent_of_their_mean_size": 1.8}, "PBEsol against r²SCAN": {"on_each_member's_sign": {"agree": 2, "disagree": 0}, "on_each_pair's_order": {"agree": 1, "disagree": 0}, "mean_difference": 0.02, "mean_absolute_difference_as_percent_of_the_mean_size": 0.0, "mean_absolute_difference_in_changes_between_members_as_percent_of_their_mean_size": 10.5}}}, {"quantity": "shift from the substrate's own line, of a surface atom that the species has changed, in eV", "methods_and_checks": ["Plane-wave PAW DFT in VASP 6.6.1, as the difference of total energies with and without a core hole, corrected on a surface for the hole's periodic images. Each functional takes the same structure, which r²SCAN+rVV10 in our DFT code relaxed, mostly from a learned potential's proposal. Each element's binding energies are tied to one measured line, so the functionals' agreement on their size shows little, and it's their changes between members that test them. The runs have a frozen core, and on our test molecules r²SCAN's 2p shifts of Al, Si, P and S were on average 6 to 7% larger than all-electron PySCF's, by up to 0.6 eV, and some metals' were off by as large a share or more. A small shift whose initial- and final-state parts nearly cancel can be off by a larger one. A member with unlike atoms of an element gives the sort that its note names. Unless the quantity names an element, that atom can be of another element from one member to the next, as the one that binds comes first. Outside metals each face has its own zero, its vacuum level, so a change of binding energy between faces includes that of their potentials, and spectra wouldn't show it as it stands. Members can differ in their site and coverage, and their own records have the known errors."], "members": [{"member": "GaMe3", "note": "3d5/2 of surface In bonded to 3 P, and to C of the species; its sort is unchecked against measurements", "r²SCAN": -0.39, "HSE06": -0.4, "PBEsol": -0.34}, {"member": "InMe3", "note": "3d5/2 of surface In bonded to 3 P, and to In of the species; its sort is unchecked against measurements", "r²SCAN": -0.55, "HSE06": -0.54, "PBEsol": -0.48}], "agreement": {"margin": 0.1, "all methods": {"on_each_member's_sign": {"agree": 2, "disagree": 0}, "on_each_pair's_order": {"agree": 1, "disagree": 0}}, "HSE06 against r²SCAN": {"on_each_member's_sign": {"agree": 2, "disagree": 0}, "on_each_pair's_order": {"agree": 1, "disagree": 0}, "mean_difference": 0.0, "mean_absolute_difference_as_percent_of_the_mean_size": 2.1, "mean_absolute_difference_in_changes_between_members_as_percent_of_their_mean_size": 12.5}, "PBEsol against r²SCAN": {"on_each_member's_sign": {"agree": 2, "disagree": 0}, "on_each_pair's_order": {"agree": 1, "disagree": 0}, "mean_difference": 0.06, "mean_absolute_difference_as_percent_of_the_mean_size": 12.8, "mean_absolute_difference_in_changes_between_members_as_percent_of_their_mean_size": 12.5}}}]}